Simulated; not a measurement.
{"formula": "AuTaF6", "space_group": "R-3", "property": "lattice thermal conductivity", "of": {"temperature_K": 300}, "method": {"name": "harmonic phonons by finite displacements in r²SCAN", "program": "Our DFT code for the forces and phonopy 4.13 for the interpolation, with our own scripts for the force constants and sums", "known_error": "In our tests of r²SCAN, 11 of 136 crystals with a measured structure had an imaginary mode, and in 7 crystals whose lowest mode was at 20i to 73i cm⁻¹, VASP's lay within 9 cm⁻¹ of it."}, "notes": ["Wavevectors q are in the reciprocal axes of the conventional cell.", "The values leave out spin–orbit coupling.", "The remaining notes are on the crystal's structure and ground state.", "In our tests on compounds of Rh, Ir, Pd, Pt or Au with oxygen or a halogen, the gap in r²SCAN was typically 30 to 50% narrower than HSE06's, which may itself be too wide.", "With spin–orbit coupling a gap in r²SCAN is usually too narrow, so it needn't be nearer the real one than the gap without."], "caution": "The crystal's structure or ground state is in some doubt; see the notes after the results.", "structure": {"cell": {"a": 5.107, "c": 17.335}, "sites": [["Au", "3a", 0, 0, 0], ["Ta", "3b", 0, 0, 0.5], ["F", "18f", 0.0084, 0.3076, 0.5644]], "relaxed_in": "r²SCAN", "starting_structure": "a calculated one from the Alexandria database"}, "values": {"conductivity_W_per_m_K": null}, "ground_state": {"method": "r²SCAN", "program": "our DFT code", "energy_above_hull_meV_per_atom": 104, "magnetic_order": "none"}, "notes_on_the_results": {"notes": ["No conductivity was calculated, since the Boltzmann equation needs every phonon to be real.", "There are imaginary modes at 3 of the 4 wavevectors that were calculated. The lowest calculated mode is 23i cm⁻¹ at q = (0, 0, 3/2). It has 55% of its kinetic energy on Ta and 45% on F, and moves the atoms mostly perpendicular to c. F moves furthest. So the crystal would probably distort at 0 K, unless zero-point motion prevents it. Heat can make such a structure stable, which harmonic phonons can't show.", "The remaining notes are on the crystal's structure and ground state.", "Another structure of this formula, one built by analogy with a form of AgTaF₆, in space group P4_2/mcm, lies 6 meV per atom below the crystal."]}, "run_times": {"this_property": ["Our DFT code, r²SCAN single point, 11 runs (8 atoms, 200 k-points): 9 to 36 s each on 4 vCPUs (Intel Xeon), summing to 4.0 min.", "Our DFT code, r²SCAN single point, 32 runs (16 atoms, 100 k-points): 8 to 20 s each on 16 vCPUs, summing to 7.6 min.", "Our DFT code, r²SCAN DFPT permittivity and Born charges with their ground state (8 atoms, 128 k-points, further k-points of its own for the field's response): 19 s on 16 vCPUs (Intel Xeon).", "phonopy, phonon spectrum and thermal properties from given force constants (8 atoms): 3 s on 4 vCPUs (AMD EPYC).", "phonopy, phonon density of states from given force constants (8 atoms): 2 s on 4 vCPUs (AMD EPYC).", "Together these used 2.4 vCPU-hours."]}}